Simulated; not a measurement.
{"formula": "MnO(OH)", "space_group": "Pnma", "property": "electric field gradients and quadrupole couplings", "method": {"name": "r²SCAN+U (U = 1.7 eV on Mn)", "program": "dft", "known_error": "In our tests on 74 crystals, none a known magnet or with a U, 83 quadrupole couplings lay typically 10% from the measured ones, but small ones can be far off, and in four salts with nearly degenerate d orbitals Fe's Mössbauer splittings were mostly 1.6 to 3 times too large."}, "notes": ["The gradients are for atoms at rest. Vzz is the tensor's principal value of largest size. A coupling is the size of eQVzz/h, for the isotope's tabulated quadrupole moment Q (Stone, IAEA, INDC(NDS)-0833, 2021). A site's number counts its element's sites in the structure's order.", "The gradients are those of the magnetic state, whose order, uneven filling of the orbitals or slight distortion can give a site a gradient or an asymmetry that the structure's symmetry forbids. Where it makes a site's atoms differ, the largest is given. An NQR line leaves out the hyperfine field of that order, which would split it.", "Our tests had no ²H. Where water or a CH₃, NH₃ or NH₄ group turns, a measured coupling is an average, and can be far smaller.", "The remaining notes are on the crystal's structure and ground state.", "In our tests on oxides, the gap in r²SCAN with a U missed measured ones by 0.5 eV on average, and was about as often too wide as too narrow.", "r²SCAN+U can choose the wrong magnetic order, or give one to a crystal that really has none."], "caution": "The crystal's structure or ground state is in some doubt; see the notes after the results.", "structure": {"cell": {"a": 10.763, "b": 2.882, "c": 4.565}, "sites": [["Mn", "4c", 0.1408, 0.25, 0.0531], ["O", "4c", 0.3132, 0.25, 0.8022], ["O", "4c", 0.4284, 0.25, 0.3075], ["H", "4c", 0.3934, 0.25, 0.1034]], "relaxed_in": "r²SCAN+U (U = 1.7 eV on Mn)", "starting_structure": "a measured one from the Crystallography Open Database"}, "values": {"sites": {"Mn": {"Vzz_1e21_V_per_m2": 2.2, "asymmetry": 0.18, "Vzz_axis": "at 54° to its shortest bond (to O)", "isotope": "55Mn", "quadrupole_coupling_size_MHz": 17.6, "highest_NQR_line_MHz": 5.24}, "O1": {"Vzz_1e21_V_per_m2": -4.4, "asymmetry": 0.46, "isotope": "17O", "quadrupole_coupling_size_MHz": 2.73, "highest_NQR_line_MHz": 0.788}, "O2": {"Vzz_1e21_V_per_m2": 7.36, "asymmetry": 0.24, "isotope": "17O", "quadrupole_coupling_size_MHz": 4.55, "highest_NQR_line_MHz": 1.35}, "H": {"Vzz_1e21_V_per_m2": 2.56, "asymmetry": 0.02, "isotope": "2H", "quadrupole_coupling_size_MHz": 0.177, "highest_NQR_line_MHz": 0.134}}}, "ground_state": {"method": "r²SCAN+U", "program": "dft", "energy_above_hull_meV_per_atom": 0, "magnetic_order": "antiferromagnetic"}, "notes_on_the_results": {"notes": ["By Löwdin's projections, Mn's d orbitals hold 5.02 electrons, and dxy + dx²−y² − (dxz + dyz)/2 − dz² is +0.21, with z along the axis of Vzz. These counts move charge from anions to cations, so they compare only between sites with like neighbours, and to about 0.03 electron. A positive imbalance makes Vzz more positive, but uneven p orbitals, which aren't counted, often outweigh it.", "The remaining notes are on the crystal's structure and ground state.", "In its magnetic order, a distortion strains the crystal by up to 0.4%, which is averaged out in the structure that is given.", "The electrons with a U may settle in several states, and this is the lowest that a search found in this cell."]}, "run_times": {"this_property": ["r²SCAN+U single point with electric field gradients (32 atoms, 144 k-points, spin-polarised): 22 s on 16 vCPUs (AMD EPYC).", "r²SCAN+U single point (32 atoms, 144 k-points, spin-polarised): 27 s on 16 vCPUs (AMD EPYC).", "Together these used 13 vCPU-minutes."]}}